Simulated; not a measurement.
{"formula": "CrIrPd2", "space_group": "P4/mmm", "property": "orbital make-up of the electronic states", "method": {"name": "r²SCAN, with Löwdin's projections of the states", "program": "our DFT code", "known_error": "In our tests on 61 crystals, our DFT code and VASP agreed within 0.05 eV on a centre and 1 point on a share nine times in ten, but another choice of orbitals often changes a share by 10 to 60% of itself, and typically moves a centre by 0.1 eV, or by 0.3 for an early metal's d and 0.7 for a metal's p."}, "notes": ["Our DFT code projects the states on free atoms' orbitals, made orthogonal by Löwdin's method, and our own script averages over energy, so counts and shares are approximate.", "A shell's centre is the mean energy of the middle 80% of its filled states, over all its element's atoms, and its marks are the means around their 10% and 90% points. Its count includes its share of the bonds, so a formally empty shell has one too.", "Energies are from the Fermi level, and states are counted down to −12 eV, or −17 for Cr 3d. A shell may have gaps between its marks, so its centre is a mean and needn't be a level. Weight in a distant band can pull a mark far out, and the centre too.", "Densities of states are of both spins, and are converged to about 5%, except beside narrow peaks and in dips. Those at the Fermi level are averaged over about 0.1 eV, so beside a steep edge they take in its tail.", "The rest of the states lies in shells that aren't named, such as most elements' outer s, or in no orbital, as between the atoms. Most metals' empty p shells aren't projected on, so their neighbours' counts and shares take in part of that weight.", "These states are calculated without spin–orbit coupling, which would split Ir 5d.", "The remaining notes are on the crystal's structure and ground state.", "r²SCAN puts the magnetic metals Cr, Fe and Co too low in energy beside many of their compounds, so one that has been made can seem unstable, most of all where that element is among its competing phases.", "r²SCAN can give a metal moments that are too large, or that the real one lacks, and can choose the wrong order."], "values": {"filled_shells": {"Cr 3d": {"electrons_per_atom": 4.9, "centre_eV": -2.18, "lower_mark_eV": -4.9, "upper_mark_eV": -0.4}, "Ir 5d": {"electrons_per_atom": 8.0, "centre_eV": -2.74, "lower_mark_eV": -5.2, "upper_mark_eV": -0.5}, "Pd 4d": {"electrons_per_atom": 9.2, "centre_eV": -3.46, "lower_mark_eV": -5.4, "upper_mark_eV": -1.1}}, "states_at_the_fermi_level_per_eV_per_atom": 1.08, "mean_states_per_eV_per_atom_in_ranges_from_the_fermi_level": {"−1.5 to 0 eV": 1.15, "−0.3 to 0 eV": 1.13, "0 to 0.3 eV": 1.04, "0 to 1.5 eV": 0.62}, "shares_at_the_fermi_level_percent": {"Ir 5d": 35, "Pd 4d": 33, "Cr 3d": 23, "the rest": 9}, "states_at_the_fermi_level_per_eV_per_atom_of_its_element": {"Cr 3d": 0.99, "Ir 5d": 1.5, "Pd 4d": 0.71}}, "structure": {"cell": {"a": 3.848, "c": 3.887}, "sites": [["Cr", "1a", 0, 0, 0], ["Ir", "1c", 0.5, 0.5, 0], ["Pd", "2e", 0, 0.5, 0.5]], "relaxed_in": "r²SCAN", "starting_structure": "a guess, made by putting other elements into a known structure and scaling its cell"}, "ground_state": {"method": "r²SCAN", "program": "our DFT code", "energy_above_hull_meV_per_atom": 152, "magnetic_order": "antiferromagnetic"}, "notes_on_the_results": {"notes": ["Within 1.5 eV of the Fermi level the density of states, per eV and atom and averaged over about 0.1 eV, is highest (1.48) at the lower end of that range. Within 1.5 eV of the Fermi level it is lowest (0.21) at +1.30 eV."]}, "run_times": {"this_property": ["Our DFT code, r²SCAN single point with density of states (8 atoms, 9×9×9 k-mesh, 17×17×17 k-mesh for the density of states, spin-polarised): 26 s on 16 vCPUs (AMD EPYC)."]}}